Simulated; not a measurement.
{"formula": "Rb2IrNb3O12", "space_group": "R-3m", "property": "magnetic ordering temperature, exchange couplings and magnons", "method": {"name": "r²SCAN linear response, with a classical Monte Carlo", "program": "The DFT code and UppASD 6.0.2"}, "notes": ["These values belong to the calculated collinear order, which may well not be the real one, and another order would have others.", "The spins are turned slightly, with all the electrons free to relax, and the energy is mapped on E = −Σ J e·e over pairs of unit vectors, so a positive J favours parallel spins.", "The Curie–Weiss temperature is much rougher than an ordering temperature, and can have the wrong sign where couplings compete.", "A coupling's neighbours are the number of such pairs that an atom of its first site has, on average.", "An element's sites are numbered as they come in the structure.", "The values leave out spin–orbit coupling.", "The remaining notes are on the crystal's structure and ground state.", "Without a U, r²SCAN can turn an insulating oxide or halide with moments into a metal.", "The magnetic orders were compared without spin–orbit coupling, which is strong on Ir, and can change which is lowest.", "r²SCAN can give a metal moments that are too large, or that the real one lacks, and can choose the wrong order."], "caution": "Some of these results are doubtful; see the notes after them.", "structure": {"cell": {"a": 7.379, "c": 17.891}, "sites": [["Rb", "6c", 0, 0, 0.3826], ["Ir", "3a", 0, 0, 0], ["Nb", "9d", 0.5, 0, 0.5], ["O", "18h", 0.1209, 0.8791, 0.94], ["O", "18h", 0.1254, 0.8746, 0.1884]], "relaxed_in": "r²SCAN", "starting_structure": "a calculated one from the Alexandria database"}, "values": {"curie_temperature_K": 87, "mean_field_temperature_K": 117, "curie_weiss_temperature_K": 117, "model_keeps_the_order": true, "magnon_bandwidth_meV": 60, "spin_wave_stiffness_meV_Å2": 250, "exchange_stiffness_pJ_per_m": 0.71, "mean_spins_with_what_they_induce_μB": {"Ir": 2.0}, "chief_couplings": [{"pair": "Ir–Ir", "distance_Å": 7.33, "neighbours": 6, "J_meV": 4.86}, {"pair": "Ir–Ir", "distance_Å": 12.75, "neighbours": 12, "J_meV": 0.07}, {"pair": "Ir–Ir", "distance_Å": 14.66, "neighbours": 6, "J_meV": 0.08}]}, "ground_state": {"method": "r²SCAN", "program": "dft", "energy_above_hull_meV_per_atom": 40, "magnetic_order": "ferromagnetic"}, "notes_on_the_results": {"notes": ["An oxide or a halide without a gap is often a false metal, whose couplings can be far from the real crystal's.", "In this calculation it is a metal. The moment on O1 (0.15 μB) counts as induced, and not as a spin. Induced moments are by Hirshfeld's partitioning.", "All of one atom's couplings add up to: Ir +30.3 meV. The model fades them out between 12 and 24 Å, and each sum is of the faded ones, though the chief couplings are given whole.", "In the model this order is stable against every small turn, so no spiral, canting or other order lies lower.", "The magnons are from linear spin-wave theory without anisotropy. Their stiffness is the geometric mean of three principal values that run from 170 to 540 meV Å². The higher magnons would be broadened by the electrons' spin flips.", "The response is on a k-mesh of 343 points, with a smearing of 0.1 eV.", "A metal's distant couplings converge slowly. In our test on 142 metals of up to 16 atoms, by the force theorem, a k-mesh 1.5 times as fine, with the couplings faded out by 36 Å, changed the mean-field temperature by a median 1%. It changed those stiffnesses and magnon speeds that we would give as values by a median 3%, and one in ten by over 14%, and it reversed the order's stability against small turns in 9 of the metals.", "The remaining notes are on the crystal's structure and ground state.", "The Ir ions lie on a symmetry axis and, by a rough count from the net moment, may have their d level partly filled. Uniform strains that split it led to no clearly lower state, but no run started from a Jahn–Teller distortion that alternates from ion to ion. So r²SCAN could have missed a gap that needs such a distortion, or an order of the orbitals or charges.", "The ground state's Fermi level lies about 0.2 eV below a gap of about 0.4 eV, with 1 hole between them for every 18 atoms."]}, "run_times": {"this_property": ["r²SCAN single point with exchange couplings (18 atoms, 7×7×7 k-mesh, spin-polarised): 20 min on 8 vCPUs (Intel Xeon).", "UppASD, classical Heisenberg Monte Carlo temperature scan with the model's ground state and spin waves (1 spin and 100 couplings per cell, supercells of some thousands of spins): 1.9 min on 2 vCPUs (AMD EPYC).", "Together these used 2.7 vCPU-hours."]}}